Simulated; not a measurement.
{"formula": "Pr4O4Se3", "space_group": "Amm2", "property": "relaxed structure and formation energy", "method": {"name": "r²SCAN", "program": "our DFT code", "known_error": "On compounds of trivalent lanthanides with 4f in the core in our tests, it missed measured volumes by 1.5% and five formation enthalpies by 0.1 eV per atom on average. Its competing phases and elements may have used any of our builds. Put on one zero, their energies agreed within 0.13 meV per atom in nine of ten, but about one magnetic run in fifty ended in another state."}, "notes": ["A learned potential took the relaxation's first steps, and DFT finished it. No distortion of lower symmetry was looked for, except any that an order of spins or orbitals brings, so the crystal may be unstable against one.", "The hull is built from a list of measured and predicted phases of these elements, in the same method. Most of those were relaxed by a learned potential and then loosely by DFT, which in a few left the potential's cell as it was.", "A label such as Pr1 counts that element's sites, in the structure's order.", "The formation energy is relative to double hcp Pr, O₂ molecules and trigonal Se.", "Our list of phases has no other structure of this formula, so none was compared.", "Pr is calculated as trivalent, with its 4f electrons held in the core, so their moment and levels are left out. Its PAW file is pslibrary's, regenerated with an added f projector that was set by agreement with VASP.", "Holding 4f in the core leaves false steps in formation energy from one lanthanide to the next. In our tests against measurement, and relative to La₂O₃, the sesquioxides in plain r²SCAN are bound too weakly by 0.4 eV for each Pr, 0.25 for Nd and 0.1 for Sm, and too strongly by up to 0.1 for Tb to Er and 0.2 for Tm. Gd's and Lu's, with 4f in the valence, are 0.15 and 0.2 too weak on that scale. The steps are smaller in alloys. The energy above the hull mostly cancels these steps. A frozen 4f shell overstates the lanthanides' contraction. In our r²SCAN tests against measured cells, insulators' volumes were typically 2% too large with Pr or Nd and 1 to 2% too small with Dy to Tm, against 0.5% too large with Y, La or Lu. Pr's filled 4f level can really lie above the anions' bands, and narrow the gap greatly. Pr₂O₃'s measured optical gap is 3.9 eV (quoted by Boust et al., arXiv:2110.00400), while in our test HSE06 gave 5.3 with Pr's 4f shell frozen.", "The gap in r²SCAN is typically 20 to 30% too narrow, by our tests."], "structure": {"cell": {"a": 8.551, "b": 4.058, "c": 13.087}, "sites": [["Pr", "2a", 0, 0, 0], ["Pr", "2b", 0.5, 0, 0.0171], ["Pr", "4c", 0.2366, 0, 0.6838], ["O", "2a", 0, 0, 0.5878], ["O", "2b", 0.5, 0, 0.6154], ["O", "4c", 0.2438, 0, 0.0878], ["Se", "2a", 0, 0, 0.3116], ["Se", "4c", 0.3549, 0, 0.3556]], "relaxed_in": "r²SCAN", "before_relaxation": {"source": "a measured one from the Crystallography Open Database", "space_group": "Amm2", "cell": {"a": 8.499, "b": 4.028, "c": 12.926}, "sites": [["Pr", "2a", 0, 0, 0], ["Pr", "2b", 0.5, 0, 0.0188], ["Pr", "4c", 0.2364, 0, 0.6848], ["O", "2a", 0, 0, 0.5855], ["O", "2b", 0.5, 0, 0.6175], ["O", "4c", 0.2434, 0, 0.0893], ["Se", "2a", 0, 0, 0.3108], ["Se", "4c", 0.355, 0, 0.3568]]}}, "values": {"formation_energy_eV_per_atom": -2.986, "energy_above_hull_meV_per_atom": 0, "band_gap_eV": 1.77, "gap_is_direct": true, "least_direct_gap_eV": 1.77, "density_g_per_cm3": 6.32, "volume_Å3_per_atom": 20.64, "magnetic_order_without_4f_moments": "none", "dimensions_of_bonding": 3, "is_polar": true, "nearest_neighbours_Å": {"Pr–O": 2.33, "Se–Se": 2.48}, "neighbours": {"Pr1": "4 O (2 at 2.33 and 2 at 2.38 Å) and 2 Se at 3.19 Å [5 more Se at 4.08 to 4.11 Å]", "Pr2 and Pr3": "4 O at 2.38 to 2.42 Å and 4 Se at 3.18 to 3.32 Å", "O1": "4 Pr (2 at 2.33 and 2 at 2.38 Å)", "O2": "4 Pr (2 at 2.40 and 2 at 2.42 Å)", "O3": "4 Pr (2 at 2.38 and 2 at 2.39 Å)", "Se1": "2 Se at 3.09 Å and 6 Pr (2 at 3.19 and 4 at 3.32 Å)", "Se2": "2 Se at 2.48 and 3.09 Å and 4 Pr (2 at 3.18 and 2 at 3.19 Å)"}, "shortest_distances_of_other_pairs_Å": {"Pr–Pr": 3.73}, "lowest_mixture_of_other_formulas": [{"formula": "Pr2O2Se", "space_group": "P-3m1", "share_of_atoms": 0.909, "formation_energy_eV_per_atom": -3.261, "structure_is_from": "the Materials Project"}, {"formula": "Se", "share_of_atoms": 0.091}], "energy_above_that_mixture_meV_per_atom": -22}, "measured": ["Measured at an unlisted temperature: a = 8.499 Å, b = 4.028 Å and c = 12.926 Å (Strobel et al., Inorganic Chemistry, 2008; COD 4305045). The relaxed volume is 2.6% larger. In the measured cell, the relaxed fractional coordinates put every atom within 0.04 Å of its measured place.", "The measured optical gap is about 1.9 eV, at an unstated temperature, by diffuse reflectance, taken here to be of the form with space group Amm2 (Strobel et al., Inorganic Chemistry, 2008). The calculation holds the 4f electrons of Pr in the core, and so leaves out their levels, which may set a measured gap.", "Measured: band gap 1.87 eV (diffuse reflectance).", "Measured on Pr4O4Se3 (phase not stated): density 6.42 g/cm³ (directly measured density).", "Measured on Pr4O4Se3 (phase not stated): density 6.48 g/cm³ (X-ray density).", "Measured: volume 20.11 Å³/atom (293 K, diffraction)."], "notes_on_the_results": {"notes": ["Through its 4 O and 2 Se, Pr1 shares edges with 8 Pr, and corners with 6 Pr (Pr–O/Se–Pr 128 to 141°). Through its 4 O and 4 Se, Pr2 shares faces with 2 Pr, edges with 6 Pr, and corners with 6 Pr. Through its 4 O and 4 Se, Pr3 shares faces with 3 Pr, edges with 6 Pr, and corners with 7 Pr.", "The relaxed crystal is itself among the listed phases, one from the Materials Project, and the Materials Project or the COD lists a sample in its space group.", "No moments survive from a start with parallel spins.", "The band gap is direct, at the zone-boundary point k = (0.5, 0, 0). Here k is in the reciprocal axes of the conventional cell."]}, "run_times": {"relaxation_and_ground_state": ["Our DFT code, r²SCAN single point, 2 runs (11 atoms): 19 s (48 k-points, spin-polarised) and 23 s (162 k-points) on 4 vCPUs (AMD EPYC).", "Our DFT code, r²SCAN relaxation (11 atoms, 48 k-points, 7 steps): 30 s on 4 vCPUs (AMD EPYC).", "Our DFT code, r²SCAN single point with band energies, 2 runs (11 atoms, 48 k-points): 8 s (bands at 14 k-points) and 27 s (bands at 72 k-points) on 4 vCPUs (AMD EPYC).", "Together these used 7.1 vCPU-minutes."]}}